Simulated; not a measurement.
{"formula": "Ba2Sn3S8", "space_group": "C2/m", "property": "orbital make-up of the electronic states", "method": {"name": "r²SCAN+rVV10, with Löwdin's projections of the states", "program": "our DFT code", "known_error": "In our tests on 61 crystals, our DFT code and VASP agreed within 0.05 eV on a centre and 1 point on a share nine times in ten, but another choice of orbitals often changes a share by 10 to 60% of itself, and typically moves a centre by 0.1 eV, or by 0.3 for an early metal's d and 0.7 for a metal's p."}, "notes": ["Our DFT code projects the states on free atoms' orbitals, made orthogonal by Löwdin's method, and our own script averages over energy, so counts and shares are approximate.", "A shell's centre is the mean energy of the middle 80% of its filled states, over all its element's atoms, and its marks are the means around their 10% and 90% points. Its count includes its share of the bonds, so a formally empty shell has one too.", "Energies are from the valence-band top, and states are counted down to −17 eV. A shell may have gaps between its marks, so its centre is a mean and needn't be a level. Weight in a distant band can pull a mark far out, and the centre too.", "The shares of the highest filled and the lowest empty state are means over any states that are degenerate with them. Those within 0.3 eV can differ, since a flatter band nearby can outweigh that state.", "The rest of the states lies in shells that aren't named, such as most elements' outer s, or in no orbital, as between the atoms. Most metals' empty p shells aren't projected on, so their neighbours' counts and shares take in part of that weight.", "The empty d shell of Ba is projected on for the shares, and not for the counts.", "The d shell of Ba is wide enough to take in part of the neighbours' states, so its weight in the filled states can be too high.", "These states are calculated without spin–orbit coupling, which would split Ba 5p and Sn 5p.", "The remaining notes are on the crystal's structure and ground state.", "The gap in r²SCAN+rVV10 is typically 20 to 30% too narrow, by our tests."], "values": {"filled_shells": {"Ba 5p": {"electrons_per_atom": 6.0, "centre_eV": -11.93, "lower_mark_eV": -12.8, "upper_mark_eV": -11.0}, "Sn 5s": {"electrons_per_atom": 1.2, "centre_eV": -7.71, "lower_mark_eV": -13.3, "upper_mark_eV": -5.4}, "Sn 5p": {"electrons_per_atom": 2.0, "centre_eV": null, "lower_mark_eV": null, "upper_mark_eV": -2.1}, "S 3p": {"electrons_per_atom": 4.8, "centre_eV": -1.78, "lower_mark_eV": -4.7, "upper_mark_eV": -0.4}}, "shares_within_0.3_eV_of_the_valence_band_top_percent": {"S 3p": 95, "Ba 5d": 3, "the rest": 2}, "shares_within_0.3_eV_of_the_conduction_band_bottom_percent": {"S 3p": 39, "Sn 5s": 32, "Ba 5d": 15, "Sn 5p": 1, "the rest": 12}, "shares_of_the_highest_filled_state_percent": {"S 3p": 96, "Ba 5d": 1, "the rest": 2}, "shares_of_the_lowest_empty_state_percent": {"Sn 5s": 32, "S 3p": 30, "Ba 5d": 13, "Sn 5p": 1, "the rest": 25}}, "structure": {"cell": {"a": 14.926, "b": 7.628, "c": 6.589, "beta": 108.4}, "sites": [["Ba", "4i", 0.2679, 0, 0.8303], ["Sn", "2a", 0, 0, 0], ["Sn", "4h", 0, 0.2596, 0.5], ["S", "4i", 0.1004, 0, 0.4006], ["S", "4i", 0.386, 0, 0.5208], ["S", "8j", 0.0977, 0.2309, 0.8912]], "relaxed_in": "r²SCAN+rVV10", "starting_structure": "a calculated one from the Alexandria database"}, "ground_state": {"method": "r²SCAN+rVV10", "program": "our DFT code", "energy_above_hull_meV_per_atom": 75, "magnetic_order": "none"}, "notes_on_the_results": {"notes": ["Part of Sn 5p lies far down, among the s bands, which pull its lower mark down to −12.7 eV, and can pull its centre too, which comes out at −5.75 eV, so neither is given as a value.", "The highest energy at which Ba 5p holds most of the states is −11.59 eV, with no empty range between that and the next filled states."]}, "run_times": {"this_property": ["Our DFT code, r²SCAN+rVV10 single point with density of states, 2 runs (13 atoms, 4×4×4 k-mesh, 9×9×9 k-mesh for the density of states): 38 to 45 s each on 16 vCPUs (AMD EPYC).", "Of these, the runs added for the analysis of the shells (methods run: r²SCAN+rVV10) used 10 vCPU-minutes.", "Of these, the runs added for the analysis of the band edges (methods run: r²SCAN+rVV10) used 12 vCPU-minutes.", "A calculation may also rest on runs that weren't added for it."]}}